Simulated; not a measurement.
{"series": "added H, on Ge(111), with one H on each top Ge atom", "what_changes": "the coverage", "about": "These values are gathered from the members' own records, and the series may have further members that aren't given here. A pair of members is compared in the methods that have both. The methods disagree on it if two put it in opposite orders, each by more than any stated margin, and it's otherwise too close to tell if one is within that margin. Signs are counted likewise. A percentage is null where the mean size is within the margin. Agreement between methods doesn't show that they're right.", "quantities": [{"quantity": "the mean energy of 1/2 H₂(g) → H(surface), in eV", "methods_and_checks": ["r²SCAN+rVV10, on the lowest structures that a search on learned potentials and DFT's relaxations found. A mean or a change counts from the starting surface. RPBE, rev-vdW-DF2 and HSE06 are single points on the r²SCAN+rVV10 structures and lattice, and of those only rev-vdW-DF2 has dispersion. The cell keeps the untreated lattice, so a modified layer can be strained. Energies have no zero-point, thermal or spin–orbit terms, and none is a barrier. Against measurements, r²SCAN+rVV10 overbound atoms on metals by a mean 12% of their bonds (28% for halogens), where RPBE erred by 5%, and its shifts of levels were off by 38%. Both missed our marks. No binding energy was checked on a semiconductor."], "members": [{"member": "1.6 per nm², or 2/9 for each (1×1) cell of the unreconstructed face", "note": "Back bonds broken in the cell: 1. Added atoms that lie beneath a neighbour: 0. Atoms other than H, N, O, S and halogens that lie over 1.2 Å from the starting places that they best match: 1 Ge (up to 1.5 Å).", "r²SCAN+rVV10": 0.39, "RPBE": 0.43, "rev-vdW-DF2": 0.39, "HSE06": 0.4}, {"member": "3.2 per nm², or 4/9 for each (1×1) cell of the unreconstructed face", "note": "Back bonds broken in the cell: 3. Added atoms that lie beneath a neighbour: 0. Atoms other than H, N, O, S and halogens that lie over 1.2 Å from the starting places that they best match: 1 Ge (up to 4.7 Å; 1 lifted by over 1.5 Å, and at most 2.5). New bonds among the surface's own atoms: 1 Ge–Ge.", "r²SCAN+rVV10": 0.26, "RPBE": 0.33, "rev-vdW-DF2": 0.3, "HSE06": 0.26}, {"member": "4.8 per nm², or 2/3 for each (1×1) cell of the unreconstructed face", "note": "Back bonds broken in the cell: 4. Added atoms that lie beneath a neighbour: 0. Atoms other than H, N, O, S and halogens that lie over 1.2 Å from the starting places that they best match: 1 Ge (up to 5.6 Å; 1 lifted by over 1.5 Å, and at most 3.2). New bonds among the surface's own atoms: 1 Ge–Ge.", "r²SCAN+rVV10": 0.21, "RPBE": 0.27, "rev-vdW-DF2": 0.24, "HSE06": 0.21}, {"member": "6.4 per nm², or 8/9 for each (1×1) cell of the unreconstructed face", "note": "Back bonds broken in the cell: 5. Added atoms that lie beneath a neighbour: 0. Atoms other than H, N, O, S and halogens that lie over 1.2 Å from the starting places that they best match: 2 Ge (up to 5.3 Å; 2 lifted by over 1.5 Å, and at most 3.4). New bonds among the surface's own atoms: 1 Ge–Ge.", "r²SCAN+rVV10": 0.21, "RPBE": 0.25, "rev-vdW-DF2": 0.24, "HSE06": 0.2}, {"member": "9.6 per nm², or 4/3 for each (1×1) cell of the unreconstructed face", "note": "Back bonds broken in the cell: 6. Added atoms that lie beneath a neighbour: 0. Atoms other than H, N, O, S and halogens that lie over 1.2 Å from the starting places that they best match: 3 Ge (up to 5.2 Å; 3 lifted by over 1.5 Å, and at most 3.7).", "r²SCAN+rVV10": 0.21, "RPBE": 0.24, "rev-vdW-DF2": 0.23, "HSE06": 0.19}], "agreement": {"margin": 0.03, "all methods": {"on_each_member's_sign": {"agree": 5, "disagree": 0}, "on_each_pair's_order": {"agree": 7, "disagree": 0, "too_close_to_tell": 3}}, "RPBE against r²SCAN+rVV10": {"on_each_member's_sign": {"agree": 5, "disagree": 0}, "on_each_pair's_order": {"agree": 7, "disagree": 0, "too_close_to_tell": 3}, "mean_difference": 0.048, "mean_absolute_difference_as_percent_of_the_mean_size": 18.8, "mean_absolute_difference_in_changes_between_members_as_percent_of_their_mean_size": 24.4}, "rev-vdW-DF2 against r²SCAN+rVV10": {"on_each_member's_sign": {"agree": 5, "disagree": 0}, "on_each_pair's_order": {"agree": 7, "disagree": 0, "too_close_to_tell": 3}, "mean_difference": 0.024, "mean_absolute_difference_as_percent_of_the_mean_size": 9.4, "mean_absolute_difference_in_changes_between_members_as_percent_of_their_mean_size": 22.0}, "HSE06 against r²SCAN+rVV10": {"on_each_member's_sign": {"agree": 5, "disagree": 0}, "on_each_pair's_order": {"agree": 7, "disagree": 0, "too_close_to_tell": 3}, "mean_difference": -0.004, "mean_absolute_difference_as_percent_of_the_mean_size": 3.1, "mean_absolute_difference_in_changes_between_members_as_percent_of_their_mean_size": 17.1}}}, {"quantity": "the rise of the vacuum level over the slab's inside, in eV", "methods_and_checks": ["r²SCAN+rVV10, on the lowest structures that a search on learned potentials and DFT's relaxations found. A mean or a change counts from the starting surface. RPBE, rev-vdW-DF2 and HSE06 are single points on the r²SCAN+rVV10 structures and lattice, and of those only rev-vdW-DF2 has dispersion. The cell keeps the untreated lattice, so a modified layer can be strained. Energies have no zero-point, thermal or spin–orbit terms, and none is a barrier. Against measurements, r²SCAN+rVV10 overbound atoms on metals by a mean 12% of their bonds (28% for halogens), where RPBE erred by 5%, and its shifts of levels were off by 38%. Both missed our marks. No binding energy was checked on a semiconductor. A rebuilt layer's shift of levels depends on the structure that its search ended in, which all the methods share. In 76 such layers a second search moved it by a mean 22% (0.24 eV) in r²SCAN+rVV10, and by up to 2 eV, with a change of sign. It moved 78 plain overlayers' shifts by a mean 4%, and seven of those by 0.05 to 0.5 eV."], "members": [{"member": "1.6 per nm², or 2/9 for each (1×1) cell of the unreconstructed face", "r²SCAN+rVV10": 0.12, "RPBE": 0.12, "rev-vdW-DF2": 0.11, "HSE06": 0.12}, {"member": "3.2 per nm², or 4/9 for each (1×1) cell of the unreconstructed face", "r²SCAN+rVV10": -0.02, "RPBE": -0.01, "rev-vdW-DF2": -0.03, "HSE06": -0.01}, {"member": "4.8 per nm², or 2/3 for each (1×1) cell of the unreconstructed face", "r²SCAN+rVV10": 0.05, "RPBE": 0.05, "rev-vdW-DF2": 0.04, "HSE06": 0.06}, {"member": "6.4 per nm², or 8/9 for each (1×1) cell of the unreconstructed face", "r²SCAN+rVV10": 0.0, "RPBE": 0.01, "rev-vdW-DF2": -0.01, "HSE06": 0.02}, {"member": "9.6 per nm², or 4/3 for each (1×1) cell of the unreconstructed face", "r²SCAN+rVV10": 0.01, "RPBE": 0.03, "rev-vdW-DF2": 0.0, "HSE06": 0.04}], "agreement": {"margin": 0.03, "all methods": {"on_each_member's_sign": {"agree": 2, "disagree": 0, "too_close_to_tell": 3}, "on_each_pair's_order": {"agree": 6, "disagree": 0, "too_close_to_tell": 4}}, "RPBE against r²SCAN+rVV10": {"on_each_member's_sign": {"agree": 2, "disagree": 0, "too_close_to_tell": 3}, "on_each_pair's_order": {"agree": 6, "disagree": 0, "too_close_to_tell": 4}, "mean_difference": 0.008, "mean_absolute_difference_as_percent_of_the_mean_size": 20.0, "mean_absolute_difference_in_changes_between_members_as_percent_of_their_mean_size": 15.2}, "rev-vdW-DF2 against r²SCAN+rVV10": {"on_each_member's_sign": {"agree": 2, "disagree": 0, "too_close_to_tell": 3}, "on_each_pair's_order": {"agree": 7, "disagree": 0, "too_close_to_tell": 3}, "mean_difference": -0.01, "mean_absolute_difference_as_percent_of_the_mean_size": 25.0, "mean_absolute_difference_in_changes_between_members_as_percent_of_their_mean_size": 0.0}, "HSE06 against r²SCAN+rVV10": {"on_each_member's_sign": {"agree": 2, "disagree": 0, "too_close_to_tell": 3}, "on_each_pair's_order": {"agree": 6, "disagree": 0, "too_close_to_tell": 4}, "mean_difference": 0.014, "mean_absolute_difference_as_percent_of_the_mean_size": 35.0, "mean_absolute_difference_in_changes_between_members_as_percent_of_their_mean_size": 21.2}}}, {"quantity": "the energy to take off GeH₂(g), in eV", "methods_and_checks": ["r²SCAN+rVV10. Each value is one local removal from the lowest structure that a search found, with ligands from within 5 Å. What stays behind was only relaxed, so a value is an upper bound, and can jump by several eV between members with the atom that was within reach and how well its hole heals. All the methods share those structures, so their agreement doesn't make such a jump a trend in etching. None has been checked against a measurement. RPBE, rev-vdW-DF2 and HSE06 are single points on the r²SCAN+rVV10 structures and lattice, and of those only rev-vdW-DF2 has dispersion. The cell keeps the untreated lattice, so a modified layer can be strained. Energies have no zero-point, thermal or spin–orbit terms, and none is a barrier."], "members": [{"member": "1.6 per nm², or 2/9 for each (1×1) cell of the unreconstructed face", "note": "Bonds cut: 3 Ge–Ge and 1 Ge–H. It had 1 of its 2 ligands, and took 1 from other atoms. Its own record lists a doubt.", "r²SCAN+rVV10": 3.66, "RPBE": 2.51, "rev-vdW-DF2": 2.93, "HSE06": 3.52}, {"member": "3.2 per nm², or 4/9 for each (1×1) cell of the unreconstructed face", "note": "Bonds cut: 1 Ge–Ge and 1 Ge–H. It had 2 of its 2 ligands already.", "r²SCAN+rVV10": 2.41, "RPBE": 1.86, "rev-vdW-DF2": 2.17, "HSE06": 2.15}, {"member": "4.8 per nm², or 2/3 for each (1×1) cell of the unreconstructed face", "note": "Bonds cut: 1 Ge–Ge and 1 Ge–H. It had 2 of its 2 ligands already.", "r²SCAN+rVV10": 2.43, "RPBE": 1.85, "rev-vdW-DF2": 2.18, "HSE06": 2.15}, {"member": "6.4 per nm², or 8/9 for each (1×1) cell of the unreconstructed face", "note": "Bonds cut: 1 Ge–Ge and 1 Ge–H. It had 2 of its 2 ligands already.", "r²SCAN+rVV10": 2.35, "RPBE": 1.77, "rev-vdW-DF2": 2.1, "HSE06": 2.09}, {"member": "9.6 per nm², or 4/3 for each (1×1) cell of the unreconstructed face", "note": "Bonds cut: 1 Ge–H and 1 Ge–Ge. It had 2 of its 2 ligands already.", "r²SCAN+rVV10": 2.29, "RPBE": 1.72, "rev-vdW-DF2": 2.01, "HSE06": 2.05}], "agreement": {"margin": 0.03, "all methods": {"on_each_member's_sign": {"agree": 5, "disagree": 0}, "on_each_pair's_order": {"agree": 9, "disagree": 0, "too_close_to_tell": 1}}, "RPBE against r²SCAN+rVV10": {"on_each_member's_sign": {"agree": 5, "disagree": 0}, "on_each_pair's_order": {"agree": 9, "disagree": 0, "too_close_to_tell": 1}, "mean_difference": -0.686, "mean_absolute_difference_as_percent_of_the_mean_size": 26.1, "mean_absolute_difference_in_changes_between_members_as_percent_of_their_mean_size": 42.9}, "rev-vdW-DF2 against r²SCAN+rVV10": {"on_each_member's_sign": {"agree": 5, "disagree": 0}, "on_each_pair's_order": {"agree": 9, "disagree": 0, "too_close_to_tell": 1}, "mean_difference": -0.35, "mean_absolute_difference_as_percent_of_the_mean_size": 13.3, "mean_absolute_difference_in_changes_between_members_as_percent_of_their_mean_size": 35.8}, "HSE06 against r²SCAN+rVV10": {"on_each_member's_sign": {"agree": 5, "disagree": 0}, "on_each_pair's_order": {"agree": 9, "disagree": 0, "too_close_to_tell": 1}, "mean_difference": -0.236, "mean_absolute_difference_as_percent_of_the_mean_size": 9.0, "mean_absolute_difference_in_changes_between_members_as_percent_of_their_mean_size": 10.6}}}, {"quantity": "the energy to take off GeH₄(g), in eV", "methods_and_checks": ["r²SCAN+rVV10. Each value is one local removal from the lowest structure that a search found, with ligands from within 5 Å. What stays behind was only relaxed, so a value is an upper bound, and can jump by several eV between members with the atom that was within reach and how well its hole heals. All the methods share those structures, so their agreement doesn't make such a jump a trend in etching. None has been checked against a measurement. RPBE, rev-vdW-DF2 and HSE06 are single points on the r²SCAN+rVV10 structures and lattice, and of those only rev-vdW-DF2 has dispersion. The cell keeps the untreated lattice, so a modified layer can be strained. Energies have no zero-point, thermal or spin–orbit terms, and none is a barrier."], "members": [{"member": "1.6 per nm², or 2/9 for each (1×1) cell of the unreconstructed face", "note": "Bonds cut: 3 Ge–Ge and 3 Ge–H. It had 1 of its 4 ligands, and took 3 from other atoms. Its own record lists a doubt.", "r²SCAN+rVV10": 2.7, "RPBE": 1.41, "rev-vdW-DF2": 1.87, "HSE06": 2.64}, {"member": "3.2 per nm², or 4/9 for each (1×1) cell of the unreconstructed face", "note": "Bonds cut: 1 Ge–Ge and 1 Ge–H. It had 3 of its 4 ligands, and took 1 from other atoms. With the rest in its lowest known form it would be 1.41 eV in r²SCAN+rVV10, by a run with a doubt.", "r²SCAN+rVV10": 1.55, "RPBE": 0.65, "rev-vdW-DF2": 1.11, "HSE06": 1.35}, {"member": "4.8 per nm², or 2/3 for each (1×1) cell of the unreconstructed face", "note": "Bonds cut: 1 Ge–Ge and 1 Ge–H. It had 3 of its 4 ligands, and took 1 from other atoms. With the rest in its lowest known form it would be 0.25 eV in r²SCAN+rVV10. Its own record lists a doubt.", "r²SCAN+rVV10": 2.11, "RPBE": 1.3, "rev-vdW-DF2": 1.68, "HSE06": 1.92}, {"member": "6.4 per nm², or 8/9 for each (1×1) cell of the unreconstructed face", "note": "Bonds cut: 1 Ge–Ge and 3 Ge–H. It had 3 of its 4 ligands, but by the net change it left 1 of those behind, and took 2 from other atoms. With the rest in its lowest known form it would be -0.02 eV in r²SCAN+rVV10.", "r²SCAN+rVV10": 0.84, "RPBE": 0.43, "rev-vdW-DF2": 0.65, "HSE06": 0.74}, {"member": "9.6 per nm², or 4/3 for each (1×1) cell of the unreconstructed face", "note": "Bonds cut: 1 Ge–Ge and 1 Ge–H. It had 3 of its 4 ligands, and took 1 from other atoms.", "r²SCAN+rVV10": 1.36, "RPBE": 0.63, "rev-vdW-DF2": 1.02, "HSE06": 1.16}], "agreement": {"margin": 0.03, "all methods": {"on_each_member's_sign": {"agree": 5, "disagree": 0}, "on_each_pair's_order": {"agree": 9, "disagree": 0, "too_close_to_tell": 1}}, "RPBE against r²SCAN+rVV10": {"on_each_member's_sign": {"agree": 5, "disagree": 0}, "on_each_pair's_order": {"agree": 9, "disagree": 0, "too_close_to_tell": 1}, "mean_difference": -0.828, "mean_absolute_difference_as_percent_of_the_mean_size": 48.4, "mean_absolute_difference_in_changes_between_members_as_percent_of_their_mean_size": 43.2}, "rev-vdW-DF2 against r²SCAN+rVV10": {"on_each_member's_sign": {"agree": 5, "disagree": 0}, "on_each_pair's_order": {"agree": 10, "disagree": 0}, "mean_difference": -0.446, "mean_absolute_difference_as_percent_of_the_mean_size": 26.1, "mean_absolute_difference_in_changes_between_members_as_percent_of_their_mean_size": 30.9}, "HSE06 against r²SCAN+rVV10": {"on_each_member's_sign": {"agree": 5, "disagree": 0}, "on_each_pair's_order": {"agree": 10, "disagree": 0}, "mean_difference": -0.15, "mean_absolute_difference_as_percent_of_the_mean_size": 8.8, "mean_absolute_difference_in_changes_between_members_as_percent_of_their_mean_size": 8.5}}}, {"quantity": "the energy to take off GeH₃(g), in eV", "methods_and_checks": ["r²SCAN+rVV10. Each value is one local removal from the lowest structure that a search found, with ligands from within 5 Å. What stays behind was only relaxed, so a value is an upper bound, and can jump by several eV between members with the atom that was within reach and how well its hole heals. All the methods share those structures, so their agreement doesn't make such a jump a trend in etching. None has been checked against a measurement. RPBE, rev-vdW-DF2 and HSE06 are single points on the r²SCAN+rVV10 structures and lattice, and of those only rev-vdW-DF2 has dispersion. The cell keeps the untreated lattice, so a modified layer can be strained. Energies have no zero-point, thermal or spin–orbit terms, and none is a barrier."], "members": [{"member": "3.2 per nm², or 4/9 for each (1×1) cell of the unreconstructed face", "note": "Bonds cut: 1 Ge–Ge and 2 Ge–H. It had 3 of its 3 ligands, but by the net change it left 1 of those behind, and took 1 from other atoms. Its own record lists a doubt.", "r²SCAN+rVV10": 2.45, "RPBE": 1.77, "rev-vdW-DF2": 2.17, "HSE06": 2.41}, {"member": "4.8 per nm², or 2/3 for each (1×1) cell of the unreconstructed face", "note": "Bonds cut: 1 Ge–Ge. It had 3 of its 3 ligands already. Its own record lists a doubt.", "r²SCAN+rVV10": 2.85, "RPBE": 2.06, "rev-vdW-DF2": 2.45, "HSE06": 2.86}, {"member": "6.4 per nm², or 8/9 for each (1×1) cell of the unreconstructed face", "note": "Bonds cut: 1 Ge–Ge. It had 3 of its 3 ligands already. Its own record lists a doubt.", "r²SCAN+rVV10": 3.04, "RPBE": 2.25, "rev-vdW-DF2": 2.63, "HSE06": 3.08}, {"member": "9.6 per nm², or 4/3 for each (1×1) cell of the unreconstructed face", "note": "Bonds cut: 2 Ge–H and 1 Ge–Ge. It had 3 of its 3 ligands, but by the net change it left 1 of those behind, and took 1 from other atoms.", "r²SCAN+rVV10": 2.51, "RPBE": 1.98, "rev-vdW-DF2": 2.42, "HSE06": 2.4}], "agreement": {"margin": 0.03, "all methods": {"on_each_member's_sign": {"agree": 4, "disagree": 0}, "on_each_pair's_order": {"agree": 4, "disagree": 0, "too_close_to_tell": 2}}, "RPBE against r²SCAN+rVV10": {"on_each_member's_sign": {"agree": 4, "disagree": 0}, "on_each_pair's_order": {"agree": 6, "disagree": 0}, "mean_difference": -0.698, "mean_absolute_difference_as_percent_of_the_mean_size": 25.7, "mean_absolute_difference_in_changes_between_members_as_percent_of_their_mean_size": 42.2}, "rev-vdW-DF2 against r²SCAN+rVV10": {"on_each_member's_sign": {"agree": 4, "disagree": 0}, "on_each_pair's_order": {"agree": 5, "disagree": 0, "too_close_to_tell": 1}, "mean_difference": -0.295, "mean_absolute_difference_as_percent_of_the_mean_size": 10.9, "mean_absolute_difference_in_changes_between_members_as_percent_of_their_mean_size": 51.2}, "HSE06 against r²SCAN+rVV10": {"on_each_member's_sign": {"agree": 4, "disagree": 0}, "on_each_pair's_order": {"agree": 5, "disagree": 0, "too_close_to_tell": 1}, "mean_difference": -0.025, "mean_absolute_difference_as_percent_of_the_mean_size": 1.8, "mean_absolute_difference_in_changes_between_members_as_percent_of_their_mean_size": 23.7}}}]}